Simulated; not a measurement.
{"formula": "Zr3S4", "space_group": "P-1", "property": "orbital make-up of the electronic states", "method": {"name": "r²SCAN, with Löwdin's projections of the states", "program": "our DFT code", "known_error": "In our tests on 61 crystals, our DFT code and VASP agreed within 0.05 eV on a centre and 1 point on a share nine times in ten, but another choice of orbitals often changes a share by 10 to 60% of itself, and typically moves a centre by 0.1 eV, or by 0.3 for an early metal's d and 0.7 for a metal's p."}, "notes": ["Our DFT code projects the states on free atoms' orbitals, made orthogonal by Löwdin's method, and our own script averages over energy, so counts and shares are approximate.", "A shell's centre is the mean energy of the middle 80% of its filled states, over all its element's atoms, and its marks are the means around their 10% and 90% points. Its count includes its share of the bonds, so a formally empty shell has one too.", "Energies are from the Fermi level, and states are counted down to −17 eV. A shell may have gaps between its marks, so its centre is a mean and needn't be a level. Weight in a distant band can pull a mark far out, and the centre too.", "Densities of states are of both spins, and are converged to about 5%, except beside narrow peaks and in dips. Those at the Fermi level are averaged over about 0.1 eV, so beside a steep edge they take in its tail.", "The rest of the states lies in shells that aren't named, such as most elements' outer s, or in no orbital, as between the atoms. Most metals' empty p shells aren't projected on, so their neighbours' counts and shares take in part of that weight."], "values": {"filled_shells": {"Zr 4d": {"electrons_per_atom": 3.0, "centre_eV": null, "lower_mark_eV": null, "upper_mark_eV": -0.4}, "S 3p": {"electrons_per_atom": 4.6, "centre_eV": -4.83, "lower_mark_eV": -6.4, "upper_mark_eV": -3.1}}, "states_at_the_fermi_level_per_eV_per_atom": 0.34, "mean_states_per_eV_per_atom_in_ranges_from_the_fermi_level": {"−1.5 to 0 eV": 0.33, "−0.3 to 0 eV": 0.37, "0 to 0.3 eV": 0.33, "0 to 1.5 eV": 0.6}, "shares_at_the_fermi_level_percent": {"Zr 4d": 83, "S 3p": 11, "the rest": 6}, "states_at_the_fermi_level_per_eV_per_atom_of_its_element": {"Zr 4d": 0.65, "S 3p": 0.063}}, "structure": {"cell": {"a": 7.311, "b": 7.315, "c": 24.353, "alpha": 89.86, "beta": 81.45, "gamma": 60.26}, "sites": [["Zr", "1a", 0, 0, 0], ["Zr", "1b", 0, 0, 0.5], ["Zr", "1c", 0, 0.5, 0], ["Zr", "1d", 0.5, 0, 0], ["Zr", "1f", 0.5, 0, 0.5], ["Zr", "1g", 0, 0.5, 0.5], ["Zr", "2i", 0.0241, 0.2303, 0.2522], ["Zr", "2i", 0.2175, 0.3955, 0.6229], ["Zr", "2i", 0.2331, 0.6047, 0.3768], ["Zr", "2i", 0.2401, 0.1468, 0.371], ["Zr", "2i", 0.2578, 0.6147, 0.8785], ["Zr", "2i", 0.2746, 0.1402, 0.8742], ["Zr", "2i", 0.28, 0.8554, 0.1275], ["Zr", "2i", 0.4897, 0.7702, 0.2441], ["Zr", "2i", 0.4887, 0.2282, 0.2522], ["S", "2i", 0.1125, 0.6932, 0.0651], ["S", "2i", 0.1174, 0.4547, 0.306], ["S", "2i", 0.1262, 0.4473, 0.812], ["S", "2i", 0.1258, 0.9404, 0.8142], ["S", "2i", 0.1275, 0.1871, 0.0647], ["S", "2i", 0.1282, 0.9276, 0.3141], ["S", "2i", 0.1286, 0.6936, 0.5614], ["S", "2i", 0.132, 0.1741, 0.563], ["S", "2i", 0.3612, 0.087, 0.1823], ["S", "2i", 0.3741, 0.073, 0.6858], ["S", "2i", 0.3763, 0.8165, 0.937], ["S", "2i", 0.3775, 0.8088, 0.4346], ["S", "2i", 0.3778, 0.56, 0.6887], ["S", "2i", 0.3795, 0.5497, 0.1886], ["S", "2i", 0.3807, 0.3279, 0.945], ["S", "2i", 0.3817, 0.3074, 0.4387]], "relaxed_in": "r²SCAN", "starting_structure": "a calculated one from the Materials Project"}, "ground_state": {"method": "r²SCAN", "program": "our DFT code", "energy_above_hull_meV_per_atom": 35, "magnetic_order": "none"}, "notes_on_the_results": {"notes": ["Part of Zr 4d lies far down, among the s bands, which pull its lower mark down to −9.9 eV, and can pull its centre too, which comes out at −3.76 eV, so neither is given as a value.", "Within 1.5 eV of the Fermi level the density of states, per eV and atom and averaged over about 0.1 eV, is highest (1.01) at +1.45 eV. Within 1.5 eV of the Fermi level it is lowest (0.18) at the lower end of that range."]}, "run_times": {"this_property": ["Our DFT code, r²SCAN single point with density of states (56 atoms, 108 k-points, 363-point k-mesh for the density of states): 20 min on 16 vCPUs (Intel Xeon)."]}}